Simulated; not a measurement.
{"fragment": "CF3", "formula": "CF3", "covered_by": "CO*, 4 in the cell, or 4.0 a nm²", "face": "Rh(111)", "about": "Part of a network of reactions for the thermal atomic layer deposition of Rh on itself. The slab was cut from the crystal at rev-vdW-DF2's lattice (a = 3.811 Å), and is 6.6 Å thick, with its lowest 50% of atoms held. In rev-vdW-DF2's tests of this slab with Cl, CO and an adatom, a finer k-mesh than the energies' moved an energy of adsorption by up to 0.01 eV (0.6%), a wider cell (where the site was the same) by 0.04 eV (2.1%), and more held layers by 0.06 eV (3.0%), where the percentages are of those energies' mean size. The clean slab has no moment in rev-vdW-DF2, but r²SCAN+rVV10 has a magnetic state that is 3 meV an atom lower, which isn't used.", "method": "Plane-wave PAW DFT in our DFT code. rev-vdW-DF2 made the structures and vibrations, from starts that learned potentials proposed, and r²SCAN+rVV10, optB88-vdW and RPBE are single points on those structures. optB88-vdW is close kin to rev-vdW-DF2, so their agreement shows little. RPBE has no dispersion, so it binds large fragments too weakly, to the slab and to each other. A star marks what is adsorbed. Energies are electronic, with no zero-point energy unless they say so. PET-MAD ran with D3 dispersion. The slab is Rh64, with its lowest 32 atoms held, in a cell of 1.01 nm² by 22.5 Å, with a dipole correction. Its k-mesh is 2×2 shifted for structures and 3×3 shifted for energies, which are extrapolated from a Gaussian smearing of 0.2 eV. Each energy had a search for lower electronic states. rev-vdW-DF2's also tested for a magnet, and the other methods have spin only where it found one. In a bond or a structure the slab's atoms are marked (s) and the layer's (l), and z is from the slab's highest atom under the layer alone. Atoms count as bonded within 1.22 times the sum of their covalent radii plus 0.1 Å, and hollows of different stacking aren't told apart. Wavenumbers are with the slab held still, so by the reduced mass the stretch of a bond to one of its atoms is too low, by up to about half where that atom is much the lighter. The layer is held still too, so the stretch of a heavy atom's bond to one of its light atoms can be several times too low. The layer's copies are spectators, and whatever the equation names is added to them. Every structure has that same count, which stay whole on the slab but are arranged anew, and its energy is taken against the layer alone, as its own search arranged it, which needn't be the lowest way. What is added can squeeze the spectators into the rest of a small cell, which can cost more than on a wide face at this coverage. Only a metal atom that is added, bare or in a complex, may bond to spectators, and not if one of its ligands is their like. Any other bond to one counts as another species, and so as another step. Whether such a layer would form, or last at a process's temperature, isn't tested here.", "the_layer_alone_in_rev-vdW-DF2": {"copies_by_their_bonds": {"C to 3 Rh": 4}}, "known_errors": ["Against 9 binding energies of H, O and small molecules on Ru, Rh and Ir, derived from measurements, the mean absolute error was 0.33 eV (29% of the mean size) in rev-vdW-DF2, 0.49 (43%) in r²SCAN+rVV10, 0.33 (29%) in optB88-vdW and 0.29 (25%) in RPBE. In rev-vdW-DF2, all of them were too strong. RPBE's error is mostly that of NH₃ and two alkanes, which it binds too weakly or not at all. In rev-vdW-DF2, 7 differences between them of over 0.2 eV (0.61 on average) were 25% off, and 100% had the right sign. So rev-vdW-DF2 missed our pass mark (0.2 eV and 25%, with differences under 50% off and 85% right in sign). Trends between faces are barely tested. No measured case had a halogen, a precursor or a large ligand, or was on Mo or a compound.", "That check is of clean faces. Among spectators only two values were checked, water's binding among O on Ru and CO's barrier to burning among O on Rh (with 0.44 of a layer, against the measured 0.5), and the mean absolute error was 0.18 eV (20% of the mean size) in rev-vdW-DF2, 0.33 (37%) in r²SCAN+rVV10, 0.18 (21%) in optB88-vdW and 0.27 (30%) in RPBE. These are too few for a pass.", "A lower arrangement may exist. A fragment that is no step's reactant has seldom had such a start.", "Of 161 random states and tops on covered faces, a search twice as long from another seed found one lower by over 0.1 eV for 29 (18%), by 1.12 eV at most, and only a higher one for 25. It found one for 1 of the 2 that had none.", "In 14 random cases with no spin in the narrower cells, VASP's r²SCAN+rVV10 gave the saddles' heights over their two ends within 0.008 eV of this program's on average (1.0% of their mean size), and 0.04 eV at worst."], "search": "The learned potential PET-MAD relaxed 72 starts, and then 32 changes to the lowest. Some were set aside, as it bonded to a spectator (9 starts). Another learned potential relaxed the lowest again. DFT relaxed 5 of the proposed structures.", "reaction": "3 HF(g) + CH4(g) → CF3* + 3.5 H2(g)", "its_energy_eV": {"covered": {"rev-vdW-DF2": 2.2, "r²SCAN+rVV10": 2.1, "optB88-vdW": 2.04, "RPBE": 3.2, "range": "1.16 eV, 49% of their mean size (0.16 eV without RPBE)", "signs": "agree"}, "clean": {"rev-vdW-DF2": 2.1, "r²SCAN+rVV10": 2.0, "optB88-vdW": 1.96, "RPBE": 2.98}}, "rise_from_the_clean_face_eV": {"rev-vdW-DF2": 0.1, "r²SCAN+rVV10": 0.1, "optB88-vdW": 0.07, "RPBE": 0.21, "range": "0.14 eV, 117% of their mean size (0.03 eV without RPBE)", "signs": "agree"}, "in_rev-vdW-DF2": {"bonded": "C to 1 Rh", "bonded_on_the_clean_face": "C to 1 Rh", "bonds_to_the_slab_Å": {"C2–Rh(s)": [2.04]}, "own_bonds_Å": {"F1–C2": 1.37, "C2–F3": 1.37, "C2–F4": 1.37}, "bader_charge_e": -0.29, "bader_charges_e": {"F1": -0.62, "C2": 1.58, "F3": -0.62, "F4": -0.62}, "work_function_eV": {"the_layer_alone": 6.57, "with_it": 6.75}, "wavenumbers_cm-1": "35 42 45 219 222 223 488 489 683 965 975 978", "to_the_nearest_spectators_Å": ["F1–O(l) 3.51", "F3–O(l) 3.52", "F3–C(l) 4.57"], "structure_Å": "F1 0.00 0.00 2.63; C2 0.56 -1.13 2.11; F3 -0.14 -2.18 2.64; F4 1.82 -1.22 2.64; Rh(s) 0.57 -1.14 0.07; O(l) -3.49 -0.39 2.54; O(l) 2.04 -4.94 2.57; C(l) -3.51 -5.02 1.41"}, "run_times": ["a search for a fragment's layers with the learned potential PET-MAD (104 atoms): 1,546 s on 16 vCPUs (AMD EPYC).", "anneals by molecular dynamics, and relaxations with a learned potential, and not DFT (72 atoms): 79 s on one shared H100.", "relaxations with a learned potential, and not DFT, 2 runs (72 to 76 atoms): 1 to 3 s each on one shared H100.", "rev-vdW-DF2 relaxation of a slab in our DFT code, 9 runs (72 to 76 atoms): 45 to 327 s each on 16 vCPUs (AMD EPYC, Intel Xeon).", "rev-vdW-DF2 single point on a slab in our DFT code, with a search for lower electronic states, 4 runs (72 to 76 atoms): 38 to 330 s each on 16 vCPUs (AMD EPYC, Intel Xeon).", "a search for a fragment's poses with the learned potential PET-MAD (68 atoms): 298 s on 16 vCPUs (AMD EPYC).", "a search for a fragment's poses among spectators with the learned potential PET-MAD (76 atoms): 566 s on 16 vCPUs (Intel Xeon).", "r²SCAN+rVV10 single point on a slab in our DFT code, with a search for lower electronic states, 2 runs (72 to 76 atoms): 355 to 444 s each on 16 vCPUs (Intel Xeon).", "optB88-vdW single point on a slab in our DFT code, with a search for lower electronic states, 2 runs (72 to 76 atoms): 73 to 105 s each on 16 vCPUs (Intel Xeon).", "RPBE single point on a slab in our DFT code, with a search for lower electronic states, 2 runs (72 to 76 atoms): 69 to 106 s each on 16 vCPUs (Intel Xeon).", "rev-vdW-DF2 force constants of an adsorbate by finite differences in our DFT code (76 atoms): 1,236 s on 16 vCPUs (Intel Xeon)."]}